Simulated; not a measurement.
{"formula": "SrIrGe3", "space_group": "I4mm", "property": "shifts of the vibrations at Γ with pressure", "method": {"name": "harmonic modes at Γ, from force constants by perturbation theory in r²SCAN, in cells with 2% less and more volume, with the shape and atoms relaxed", "program": "The DFT code, with our own scripts for the modes and their slopes", "known_error": "In our only test on a metal, Sb, the slope was nearly twice the measured one, while in 14 insulators without moments, half of 62 measured slopes, all under 10 cm⁻¹ per GPa, were met within 0.4."}, "notes": ["A Grüneisen parameter is −d ln ν/d ln V, and a slope is that times the frequency over the bulk modulus, both at zero pressure and 0 K.", "In our tests, two codes' Grüneisen parameters differed by up to 0.15 for lines above 170 cm⁻¹, and mostly by up to 0.4 for those from 90 to 150, and none under 90 was compared. For a line near 90 cm⁻¹ that pressure softens fast, they were −5.9 and −4.4.", "In our tests on 20 non-magnetic metals in r²SCAN, 1.5 times the k-points along each axis changed the highest line's Grüneisen parameter by 3% or less in 18, and by 10 and 14% in the other two.", "The k-points can move a metal's low modes far: in our tests a denser mesh raised one by half in one metal, and made a large imaginary one real in another.", "The values leave out spin–orbit coupling."], "caution": "Some of these results are doubtful; see the notes after them.", "structure": {"cell": {"a": 4.48, "c": 10.097}, "sites": [["Sr", "2a", 0, 0, 0], ["Ir", "2a", 0, 0, 0.3499], ["Ge", "2a", 0, 0, 0.5879], ["Ge", "4b", 0, 0.5, 0.2462]], "relaxed_in": "r²SCAN", "starting_structure": "a calculated one from the Materials Project"}, "values": {"highest_mode_slope_cm-1_per_GPa": 4.5, "highest_mode_gruneisen_parameter": 1.83, "least_gruneisen_parameter_of_modes_from_50_cm-1": 1.1, "modes": [{"frequency_cm-1": 99, "symmetry": "E", "allowed_in": "Raman and infrared", "gruneisen_parameter": 1.4, "slope_cm-1_per_GPa": 1.5, "kinetic_energy_and_motion": "Ge 36%, Ir 33%, Sr 31%"}, {"frequency_cm-1": 120, "symmetry": "E", "allowed_in": "Raman and infrared", "gruneisen_parameter": 1.8, "slope_cm-1_per_GPa": 2.2, "kinetic_energy_and_motion": "Ge 76%, Sr 17%"}, {"frequency_cm-1": 127, "symmetry": "A1", "allowed_in": "Raman and infrared", "gruneisen_parameter": 1.7, "slope_cm-1_per_GPa": 2.3, "kinetic_energy_and_motion": "Sr 72%, Ir 19%"}, {"frequency_cm-1": 148, "symmetry": "B1", "allowed_in": "Raman", "gruneisen_parameter": 1.1, "slope_cm-1_per_GPa": 1.8, "kinetic_energy_and_motion": "Ge 100%"}, {"frequency_cm-1": 150, "symmetry": "E", "allowed_in": "Raman and infrared", "gruneisen_parameter": 2.0, "slope_cm-1_per_GPa": 3.1, "kinetic_energy_and_motion": "Ge 65%, Sr 34%"}, {"frequency_cm-1": 202, "symmetry": "A1", "allowed_in": "Raman and infrared", "gruneisen_parameter": 1.21, "slope_cm-1_per_GPa": 2.6, "kinetic_energy_and_motion": "Ge 70%, Ir 19%"}, {"frequency_cm-1": 223, "symmetry": "A1", "allowed_in": "Raman and infrared", "gruneisen_parameter": 1.88, "slope_cm-1_per_GPa": 4.4, "kinetic_energy_and_motion": "Ge 77%, Ir 23%; stretches Ir–Ge"}, {"frequency_cm-1": 235, "symmetry": "E", "allowed_in": "Raman and infrared", "gruneisen_parameter": 1.83, "slope_cm-1_per_GPa": 4.5, "kinetic_energy_and_motion": "Ge 79%, Ir 21%; stretches Ir–Ge"}], "bulk_modulus_GPa": 95, "percent_change_of_axes_for_1_percent_of_volume": {"a": 0.35, "c": 0.29}}, "ground_state": {"method": "r²SCAN", "program": "dft", "energy_above_hull_meV_per_atom": 0, "magnetic_order": "none"}, "notes_on_the_results": {"notes": ["If it's really a metal, free electrons largely hide the infrared lines.", "A separate calculation of its harmonic spectrum, by frozen waves, found no imaginary mode at its own wavevectors."]}, "run_times": {"this_property": ["r²SCAN relaxation in a fixed cell, 5 runs (5 atoms, 864 k-points): from 23 s (2 steps) to 45 s (3 steps) on 4 vCPUs (Intel Xeon), summing to 2.6 min.", "r²SCAN DFPT Γ-point phonons with their ground state, 3 runs (5 atoms, 864 k-points): 6.4 to 8.2 min each on 16 vCPUs (Intel Xeon), summing to 21 min.", "Together these used 5.8 vCPU-hours."]}}